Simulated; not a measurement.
{"formula": "Ba3SrCu2", "space_group": "C2/m", "property": "relaxed structure and formation energy", "method": {"name": "r²SCAN+rVV10", "program": "dft", "known_error": "On crystals of molecules or chains in our tests, it missed measured formation enthalpies by 0.07 eV per atom and volumes by 3% on average. Its competing phases and elements may have used any of our builds. Put on one zero, their energies agreed within 0.13 meV per atom in nine of ten, but about one magnetic run in fifty ended in another state."}, "notes": ["A learned potential took the relaxation's first steps, and DFT finished it. No distortion of lower symmetry was looked for, except any that an order of spins or orbitals brings, so the crystal may be unstable against one.", "The hull is built from a list of measured and predicted phases of these elements, in the same method. Most of those were relaxed by a learned potential and then loosely by DFT, which in a few left the potential's cell as it was.", "In our tests the cohesive energies of 22 transition metals missed by 0.4 eV per atom on average, and a compound carries its elements' errors in proportion.", "The states at the Fermi level are averaged over about 0.1 eV.", "A label such as Ba1 counts that element's sites, in the structure's order.", "The formation energy is relative to bcc Ba, fcc Sr (ferromagnetic in r²SCAN+rVV10, unlike the real metal; the moments lower that metal by about 8 meV per Sr atom) and fcc Cu.", "Our list of phases has no other structure of this formula, so none was compared.", "r²SCAN+rVV10 can give a metal moments that are too large, or that the real one lacks, and can choose the wrong order."], "caution": "Some of these results are doubtful; see the notes after them.", "values": {"formation_energy_eV_per_atom": -0.004, "energy_above_hull_meV_per_atom": 24, "cohesive_energy_eV_per_atom": 2.82, "band_gap_eV": 0.0, "states_at_fermi_level_per_eV_per_atom": 0.82, "unenhanced_sommerfeld_coefficient_mJ_per_K2_per_mol_of_atoms": 1.93, "density_g_per_cm3": 4.06, "volume_Å3_per_atom": 42.75, "magnetic_order": "ferromagnetic", "kind_of_order_is_decided_in_this_method": true, "net_moment_μB_per_formula_unit": 0.26, "dimensions_of_bonding": 1, "is_polar": false, "nearest_neighbours_Å": {"Cu–Cu": 2.46, "Sr–Cu": 3.13, "Ba–Cu": 3.17}, "neighbours": {"Ba1": "3 Cu (1 at 3.25 and 2 at 3.37 Å) and 1 Ba at 4.20 Å", "Ba2": "3 Cu (1 at 3.17 and 2 at 3.31 Å)", "Ba3": "3 Cu (1 at 3.19 and 2 at 3.31 Å) and 1 Ba at 4.20 Å", "Sr": "3 Cu (1 at 3.13 and 2 at 3.25 Å)", "Cu1": "2 Cu at 2.46 Å (128° apart) and 6 Ba at 3.19 to 3.37 Å", "Cu2": "2 Cu at 2.48 Å (127° apart), 3 Sr (1 at 3.13 and 2 at 3.25 Å) and 3 Ba (1 at 3.17 and 2 at 3.31 Å)"}, "lowest_mixture_of_other_formulas": [{"formula": "Ba13Sr2", "space_group": "P-1", "share_of_atoms": 0.577, "formation_energy_eV_per_atom": -0.021, "structure_is_from": "Alexandria"}, {"formula": "SrCu5", "space_group": "P6/mmm", "share_of_atoms": 0.365, "formation_energy_eV_per_atom": -0.036, "structure_is_from": "the Materials Project"}, {"formula": "SrCu", "space_group": "P6_3/mmc", "share_of_atoms": 0.058, "formation_energy_eV_per_atom": -0.051, "structure_is_from": "the Materials Project"}], "energy_above_that_mixture_meV_per_atom": 24}, "structure": {"cell": {"a": 19.877, "b": 4.422, "c": 14.473, "beta": 126.25}, "sites": [["Ba", "4i", 0.0873, 0, 0.451], ["Ba", "4i", 0.0901, 0, 0.9459], ["Ba", "4i", 0.3381, 0, 0.7383], ["Sr", "4i", 0.3368, 0, 0.2325], ["Cu", "4i", 0.2599, 0, 0.4724], ["Cu", "4i", 0.2599, 0, 0.9712]], "relaxed_in": "r²SCAN+rVV10", "before_relaxation": {"source": "a calculated one from the Alexandria database", "space_group": "C2/m", "cell": {"a": 19.896, "b": 4.464, "c": 14.398, "beta": 125.47}, "sites": [["Ba", "4i", 0.0867, 0, 0.4482], ["Ba", "4i", 0.0885, 0, 0.9429], ["Ba", "4i", 0.3393, 0, 0.7416], ["Sr", "4i", 0.337, 0, 0.2342], ["Cu", "4i", 0.2613, 0, 0.47], ["Cu", "4i", 0.261, 0, 0.9686]]}}, "notes_on_the_results": {"notes": ["The strongest bonds, judged by their lengths, form chains, and the shortest contact between those is Ba–Sr at 4.35 Å.", "The relaxed crystal is itself among the listed phases, one from Alexandria.", "A distortion to a lower symmetry shifts atoms by up to 0.01 Å, which is averaged out in the structure that is given.", "The Ba–Sr contact of 4.35 Å isn't counted as a bond, but is at most 5% longer than the mean of the bonds in the metals Ba and Sr, so the crystal's bonding may well be three-dimensional after all."]}, "run_times": {"relaxation_and_ground_state": ["The learned potential PET-MAD, first guess at the structure, which DFT may not use (12 atoms): 12 s on 4 vCPUs (Intel Xeon).", "r²SCAN+rVV10 single point (12 atoms, 24 k-points, spin-polarised): 68 s on 4 vCPUs (AMD EPYC).", "r²SCAN+rVV10 single point, 10 runs (light settings): from 8 s (12 atoms, 81 k-points) to 6.8 min (24 atoms, 48 k-points, spin-polarised) on 16 vCPUs (AMD EPYC), summing to 18 min.", "r²SCAN+rVV10 relaxation, 6 runs: from 19 s (12 atoms, 225 k-points, 2 steps) to 7.5 min (24 atoms, 144 k-points, spin-polarised, 4 steps) on 16 vCPUs (AMD EPYC), summing to 13 min.", "r²SCAN+rVV10 single point with band energies (24 atoms, 144 k-points, bands at 98 k-points, spin-polarised): 7.7 min on 16 vCPUs (AMD EPYC).", "Together these used 10 vCPU-hours."]}}